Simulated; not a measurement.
{"formula": "KPHSe3", "space_group": "C2/m", "property": "orbital make-up of the electronic states", "method": {"name": "r²SCAN+rVV10, with Löwdin's projections of the states", "program": "our DFT code", "known_error": "In our tests on 61 crystals, our DFT code and VASP agreed within 0.05 eV on a centre and 1 point on a share nine times in ten, but another choice of orbitals often changes a share by 10 to 60% of itself, and typically moves a centre by 0.1 eV, or by 0.3 for an early metal's d and 0.7 for a metal's p."}, "notes": ["Our DFT code projects the states on free atoms' orbitals, made orthogonal by Löwdin's method, and our own script averages over energy, so counts and shares are approximate.", "A shell's centre is the mean energy of the middle 80% of its filled states, over all its element's atoms, and its marks are the means around their 10% and 90% points. Its count includes its share of the bonds, so a formally empty shell has one too.", "Energies are from the valence-band top, and states are counted down to −12 eV, or −17 for K 3p, P 3p and Se 4p. A shell may have gaps between its marks, so its centre is a mean and needn't be a level. Weight in a distant band can pull a mark far out, and the centre too.", "The shares of the highest filled and the lowest empty state are means over any states that are degenerate with them. Those within 0.3 eV can differ, since a flatter band nearby can outweigh that state.", "The rest of the states lies in shells that aren't named, such as most elements' outer s, or in no orbital, as between the atoms. Most metals' empty p shells aren't projected on, so their neighbours' counts and shares take in part of that weight.", "These states are calculated without spin–orbit coupling, which would split Se 4p.", "The remaining notes are on the crystal's structure and ground state.", "The gap in r²SCAN+rVV10 is typically 20 to 30% too narrow, by our tests."], "values": {"filled_shells": {"K 3p": {"electrons_per_atom": 6.0, "centre_eV": -13.52, "lower_mark_eV": -13.6, "upper_mark_eV": -13.3}, "P 3p": {"electrons_per_atom": 3.0, "centre_eV": null, "lower_mark_eV": null, "upper_mark_eV": -3.3}, "H 1s": {"electrons_per_atom": 0.7, "centre_eV": -5.64, "lower_mark_eV": -8.1, "upper_mark_eV": -4.3}, "Se 4p": {"electrons_per_atom": 4.5, "centre_eV": -2.43, "lower_mark_eV": -6.1, "upper_mark_eV": -0.7}}, "shares_within_0.3_eV_of_the_valence_band_top_percent": {"Se 4p": 98, "the rest": 1}, "shares_within_0.3_eV_of_the_conduction_band_bottom_percent": {"Se 4p": 53, "P 3p": 11, "H 1s": 2, "the rest": 34}, "shares_of_the_highest_filled_state_percent": {"Se 4p": 99, "the rest": 1}, "shares_of_the_lowest_empty_state_percent": {"Se 4p": 50, "P 3p": 16, "H 1s": 4, "the rest": 31}}, "structure": {"cell": {"a": 12.381, "b": 7.344, "c": 6.916, "beta": 108.1}, "sites": [["K", "4i", 0.1966, 0, 0.6968], ["P", "4i", 0.4725, 0, 0.3277], ["H", "4g", 0, 0.265, 0], ["Se", "4i", 0.2915, 0, 0.2089], ["Se", "8j", 0.058, 0.2522, 0.2668]], "relaxed_in": "r²SCAN+rVV10", "starting_structure": "a calculated one from the Alexandria database"}, "ground_state": {"method": "r²SCAN+rVV10", "program": "our DFT code", "energy_above_hull_meV_per_atom": 13, "magnetic_order": "none"}, "notes_on_the_results": {"notes": ["Part of P 3p lies far down, among the s bands, which pull its lower mark down to −13.3 eV, and can pull its centre too, which comes out at −6.61 eV, so neither is given as a value.", "The highest energy at which K 3p holds most of the states is −13.35 eV, and the next band begins 0.10 eV above that."]}, "run_times": {"this_property": ["Our DFT code, r²SCAN+rVV10 single point with density of states (12 atoms, 4×4×4 k-mesh, 9×9×9 k-mesh for the density of states): 41 s on 16 vCPUs (Intel Xeon)."]}}